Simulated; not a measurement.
{"formula": "PuSb", "space_group": "Fm-3m", "property": "relaxed structure and formation energy", "method": {"name": "r²SCAN+rVV10", "program": "dft", "known_error": "On compounds of Pa to Cm in our tests, with or without rVV10, it missed over 50 measured formation enthalpies by 0.07 to 0.08 eV per atom and 147 volumes by 2.2% on average."}, "notes": ["A learned potential took the relaxation's first steps, and DFT finished it. No distortion of lower symmetry was looked for, except any that an order of spins or orbitals brings, so the crystal may be unstable against one.", "The hull is built from a list of measured and predicted phases of these elements, in the same method. Most of those were relaxed by a learned potential and then loosely by DFT, which in a few left the potential's cell as it was.", "In our tests the cohesive energies of Th to Cm missed by up to 1 eV per atom.", "The density takes Pu's mass number as 244.", "The states at the Fermi level are averaged over about 0.1 eV.", "A partly filled 5f shell has several states in r²SCAN, and a calculation can end in one that is up to 0.1 eV per atom above the lowest, with another gap and another ranking of the magnetic orders. In our tests, r²SCAN's volumes for metals with moments on plutonium ran from 6% too small to 10% too large.", "The moments on plutonium are the spins alone, without the orbital moment, which opposes the spin and is usually as large or larger. The real moments on plutonium, and their order, may be quite different, and in many such metals they vanish. With five 5f electrons plutonium's real moment is about 1 μB at most, and with six it is zero, so a larger spin here doesn't mean a larger real moment.", "Plutonium has no stable isotope, so this crystal is radioactive.", "r²SCAN+rVV10 can give a metal moments that are too large, or that the real one lacks, and can choose the wrong order."], "caution": "Some of these results are doubtful; see the notes after them.", "structure": {"cell": {"a": 6.324}, "sites": [["Pu", "4a", 0, 0, 0], ["Sb", "4b", 0.5, 0.5, 0.5]], "relaxed_in": "r²SCAN+rVV10", "before_relaxation": {"source": "a measured one from the Crystallography Open Database", "space_group": "Fm-3m", "cell": {"a": 6.225}, "sites": [["Pu", "4a", 0, 0, 0], ["Sb", "4b", 0.5, 0.5, 0.5]]}}, "values": {"formation_energy_eV_per_atom": -0.962, "energy_above_hull_meV_per_atom": 0, "cohesive_energy_eV_per_atom": 4.21, "band_gap_eV": 0.0, "states_at_fermi_level_per_eV_per_atom": 0.28, "unenhanced_sommerfeld_coefficient_mJ_per_K2_per_mol_of_atoms": 0.67, "density_g_per_cm3": 9.61, "volume_Å3_per_atom": 31.62, "magnetic_order": "antiferromagnetic", "kind_of_order_is_decided_in_this_method": true, "net_moment_μB_per_formula_unit": 0.0, "formation_energy_with_spin_orbit_eV_per_atom": -0.912, "band_gap_with_spin_orbit_eV": 0.0, "states_at_fermi_level_with_spin_orbit_per_eV_per_atom": 2.41, "dimensions_of_bonding": 3, "is_polar": false, "nearest_neighbours_Å": {"Pu–Sb": 3.16}, "neighbours": {"Pu": "6 Sb at 3.16 Å [octahedron]", "Sb": "6 Pu at 3.16 Å [octahedron]"}, "lowest_mixture_of_other_formulas": [{"formula": "Pu4Sb3", "space_group": "I-43d", "share_of_atoms": 0.7, "formation_energy_eV_per_atom": -0.98, "structure_is_from": "the Materials Project"}, {"formula": "PuSb2", "space_group": "Cmce", "share_of_atoms": 0.3, "formation_energy_eV_per_atom": -0.715, "structure_is_from": "the Materials Project"}], "energy_above_that_mixture_meV_per_atom": -61}, "measured": ["Measured at an unlisted temperature: a = 6.225 Å (Burlet et al., Physical Review B 36, 5306, 1987; COD 1537951). The relaxed volume is 4.8% larger.", "The measured magnetic order is ferromagnetic, by neutron diffraction, on a single crystal, at low temperature (Burlet et al., Physical Review B, 1984).", "The measured net moment is 0.67 μB per formula unit, by magnetisation measurements (quoted by Janoschek et al., Physical Review B, 2015). In Pu the orbital moment opposes the spin and is often the larger, so the measured moment can't be compared with a calculated spin, and any nearness of the two is chance.", "The measured ordered moment of its Pu atoms is 0.75 μB, at a low temperature, by neutron diffraction, on a single crystal (Burlet et al., Physical Review B, 1984). In Pu the orbital moment opposes the spin and is often the larger, so the measured moment can't be compared with a calculated spin, and any nearness of the two is chance.", "The measured Néel temperature is 85 K, before a further transition to ferromagnetic order on cooling, by neutron diffraction, on a single crystal (Burlet et al., Physical Review B, 1984).", "The measured Weiss temperature is 90 K (quoted by Griveau et al., arXiv:1312.1576, 2013).", "The measured effective moment of the f ion is 1 μB, from the magnetic susceptibility (quoted by Shorikov et al., arXiv:cond-mat/0412724, 2004). This ion's next multiplet lies near its lowest, and such a fit usually takes off the constant part that this gives, which the free ion's moment at room temperature includes.", "A real order can be non-collinear, or repeat over a longer distance than any of the few arrangements that are calculated.", "A measured moment includes the orbital part, which a calculation without spin–orbit coupling leaves out.", "An ordered moment that is measured by neutrons includes the orbital part, and in an antiferromagnet is lowered by zero-point fluctuations of the spins, while a calculated one is the spin within a sphere.", "Measured: density 9.86 g/cm³ (fcc).", "Measured: formation enthalpy -150 kJ/mol, or -0.77732 eV/atom (298 K).", "Measured: formation enthalpy -0.77732 eV/atom (298 K).", "Measured: formation enthalpy -150 kJ/mol (298 K).", "Measured: saturation moment per atom 0.34 μB (single crystal, 5 K, SQUID magnetization).", "Measured: volume 30.15 Å³/atom (diffraction)."], "notes_on_the_results": {"notes": ["The values with spin–orbit coupling rest on a further run, with no atom moved and the spins started along c. All the others leave it out. With Pa to Cm we haven't tested the coupling's effect on the formation energy, which can differ much between functionals. The coupling's change in the states at the Fermi level is so large that it may come from a sharp peak in the density of states, and is then unreliable.", "The formation energy is relative to distorted δ-Pu (not its usual form, antiferromagnetic in r²SCAN+rVV10, unlike the real metal) and rhombohedral Sb.", "Another structure of this formula, one from OQMD in space group P4/mmm, lies 40 meV per atom above the crystal.", "The relaxed crystal is itself among the listed phases, one from the Materials Project, and the Materials Project or the COD lists a sample in its space group.", "In its magnetic order, a distortion strains the crystal by up to 0.2%, which is averaged out in the structure that is given.", "It has no gap, as the valence and conduction bands overlap, by at least 0.27 eV. DFT can miss strong correlation in the 5f bands of plutonium, so the real states at the Fermi level may be quite different.", "With spin–orbit coupling it has no gap, as the valence and conduction bands overlap by at least 0.39 eV. Without it there is none, as they overlap by at least 0.27 eV. The two overlaps come from different k-points, so a change in them needn't all be the coupling's."]}, "run_times": {"relaxation_and_ground_state": ["r²SCAN+rVV10 single point, 5 runs (spin-polarised): from 7 s (2 atoms, 5×5×5 k-mesh) to 44 s (4 atoms, 864 k-points, light settings) on 4 vCPUs (AMD EPYC), summing to 1.8 min.", "r²SCAN+rVV10 single point, 4 runs (8 atoms, spin-polarised): from 18 s (432 k-points, light settings) to 6.0 min (864 k-points) on 16 vCPUs (AMD EPYC), summing to 8.2 min.", "r²SCAN+rVV10 relaxation (2 atoms, 12×12×12 k-mesh, spin-polarised, 5 steps): 49 s on 4 vCPUs (AMD EPYC).", "r²SCAN+rVV10 relaxation, 6 runs (spin-polarised): from 28 s (2 atoms, 15×15×15 k-mesh, 4 steps) to 71 s (8 atoms, 147 k-points, 5 steps) on 16 vCPUs (AMD EPYC), summing to 5.5 min.", "r²SCAN+rVV10 single point with band energies, 4 runs (8 atoms, 864 k-points, spin-polarised): from 39 s (bands at 21 k-points) to 75 s (bands at 280 k-points) on 16 vCPUs (AMD EPYC), summing to 3.5 min.", "r²SCAN+rVV10 single point with density of states (8 atoms, 75 k-points, 600-point k-mesh for the density of states, spin-polarised): 48 s on 16 vCPUs (Intel Xeon).", "r²SCAN+rVV10+SOC single point with density of states (8 atoms, 75 k-points, 600-point k-mesh for the density of states): 2.3 min on 16 vCPUs (AMD EPYC).", "r²SCAN+rVV10+SOC single point with band energies (8 atoms, 75 k-points, bands at 11 k-points): 1.9 min on 16 vCPUs (AMD EPYC).", "Together these used 6.1 vCPU-hours."]}}